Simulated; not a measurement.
{"series": "Selective deposition: SiH₂(NEt₂)₂ [bis(diethylamino)silane], after aniline, on two surfaces. The first is each member in turn, and the second is amorphous SiO₂ with 4.1 OH per nm²", "what_changes": "the first surface", "about": "These values are gathered from the members' own records, and the series may have further members that aren't given here. A pair of members is compared in the methods that have both. The methods disagree on it if two put it in opposite orders, each by more than any stated margin, and it's otherwise too close to tell if one is within that margin. Signs are counted likewise. A percentage is null where the mean size is within the margin. Agreement between methods doesn't show that they're right.", "quantities": [{"quantity": "the inhibitor's binding energy on the first clean surface less that on the second, in eV, which is negative where the first binds it more strongly", "methods_and_checks": ["Plane-wave PAW DFT, on periodic slabs. Learned potentials quenched any glass and proposed the poses and paths, and r²SCAN+rVV10 refined the lowest, so it gives the structures, bond lengths and charges. The other functionals' energies are single points on those structures, with hybrids only where the slab has a gap. A lower pose or path may exist, and only a few sorts of first reaction were searched. This method's transition states missed our check against measurements: r²SCAN+rVV10 put 18 of 19, mostly of small molecules on silicon and metals, lower against the gas than experiments do, and was off by 0.38 eV on average (76% of their mean size, or 3.7 decades in a rate at 250 °C), and rev-vdW-DF2 by 0.30 eV (59%). A second check judged r²SCAN+rVV10's mean errors by pass marks that we fixed beforehand. Its measurements are mostly of small molecules, and its desorptions mostly of weakly bound ones, near 200 K. The 55 free-energy barriers to desorption from metals were 22% off, mostly too high, which passes, but is no better than guessing one value for all (rev-vdW-DF2 was 30% off, mostly too low, and misses). Without Au and Ag r²SCAN+rVV10's error is 32%, which would miss. The 31 on bare oxides and graphite were 18% off, which passes (rev-vdW-DF2 was 29% off, and misses). The 20 prefactors of desorption were 1.5 decades off, mostly too high, which only just passes, but is no better than guessing one value for all. The 16 free-energy barriers to a first reaction on metals were 26% off, mostly too low, which misses (rev-vdW-DF2 was 26% off, mostly too low, and misses). The 14 free-energy barriers to a layer's decomposition on metals were 51% off, mostly too high, which misses, and is no better than guessing one value for all (rev-vdW-DF2 was 50% off, and misses). The worst was four times too high, in a perfect layer that left its fragments no free site, and 3 more layers gave no value. The 10 chances that a precursor reacts at a collision were 4.2 decades off, too high in 8, which misses, and is no better than guessing one value for all (rev-vdW-DF2 was 4.0 decades off, too high in 8, and misses). About half of those references are our estimates from the dose that saturates a face, whereas the calculation is for its best site. The 12 chances that H₂ or CH₄ reacts at a collision with a metal were 1.6 decades off, too high in 12, which passes (rev-vdW-DF2 was 1.0 decades off, too high in 10, and passes). The 43 full layers' densities were 27% off, which misses. On metals the outcome was right for 42 of 43 molecules that react on heating, and 18 of 27 that leave whole, which misses. Another 5 of its slowest cases hadn't ended. No rate was checked for a precursor of Mo, Ru or Hf, on a native oxide, or for any precursor on a layer. These are calculated steps on ideal slabs, and no forecast of whether or where a film grows, even where the methods agree. A rule that we built on such steps called 22 of 50 published cases of selective deposition rightly (44%), where always saying “no selectivity” gets 25."], "members": [{"member": "bare Mo(110)", "r²SCAN+rVV10": -2.34, "rev-vdW-DF2": -2.13, "optB88-vdW": -1.64}, {"member": "bare Ru(0001)", "r²SCAN+rVV10": -2.34, "rev-vdW-DF2": -2.0, "optB88-vdW": -1.44}, {"member": "bare W(110)", "r²SCAN+rVV10": -2.55, "rev-vdW-DF2": -2.17, "optB88-vdW": -1.6}]}]}